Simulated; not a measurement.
{"guest": "C", "face": "ZrSi₂(021)", "about": "C in place of Si, from the face inwards. That bears on whether it gathers at the face of a growing film of ZrSi2, or is buried in it. The face was cut from the crystal with a = 3.70, b = 14.79, c = 3.67 Å, with Si outermost.", "method": "Plane-wave PAW DFT in VASP 6.6.1, with its usual datasets at 450 eV. rev-vdW-DF2 made the structures, from the proposals of the learned potential PET-MAD. RPBE, BEEF-vdW and r²SCAN+rVV10 are single points on those, with all lengths scaled to each one's own lattice. The face is an ideal one, in a small cell with no other defect, and energies are electronic unless they say otherwise. The slab is Zr16Si32, 12.2 Å thick with its lowest 16 atoms held, in a cell of 0.61 nm² by 25.7 Å. Its k-mesh is 3×3 for structures and 4×5 shifted for energies, which are extrapolated from a Gaussian smearing of 0.2 eV, and have a dipole correction. The slab's runs have no spin, and each state was tested for a magnet from one start in rev-vdW-DF2. Against rev-vdW-DF2's, lengths are +0.7% in RPBE, +0.0% in BEEF-vdW, -0.2% in r²SCAN+rVV10. The guest is counted from CH4 less 2 H2, in the gas, and the atom that it replaces from solid Si, which needn't be in equilibrium with this compound.", "search": "One Si atom was replaced in each of 4 of its planes, which belong to 2 unlike sublattices. Energies are compared within each. At each site, PET-MAD relaxed 32 starts up to 1.5 Å off the site, and DFT the lowest one or two that stayed within 2.4 Å of it and left the other atoms on theirs. Any structure in which whole planes of the film had slid was set aside, even if lower, since these values are for the unfaulted film. The guest may be lower between the atoms, on top of the face, or where a neighbour has filled the site, none of which is sought here, and nor is any barrier.", "known_errors": ["Our check against measurements, mostly quoted ones, had only lone atoms in pure metals, with no halogen and only two on a lattice site. It added the interstitials' zero-point energies. For the deepest H's energy against the enthalpy of solution in the bulk, in 14 cases (H), rev-vdW-DF2 was off by a mean 0.11 eV (24% of their mean size), and by 21% in the changes between them, which met our mark. The first figure is 42% in RPBE, 52% in BEEF-vdW and 23% in r²SCAN+rVV10. For the face's state against the deepest, beside the enthalpy of segregation, in 15 cases (C, S, Si and H), rev-vdW-DF2 was off by a mean 0.29 eV (23% of their mean size), and by 56% in the changes between them, which missed our mark. The first figure is 25% in RPBE, 25% in BEEF-vdW and 30% in r²SCAN+rVV10. Those on a lattice site were off by 0.70 eV (50%) and 0.75 eV (79%), against measurements that we had marked beforehand as weak.", "In random samples, the differences between a case's states and tops moved by a mean 0.01 eV (1% of their mean size) and at most 0.10 eV, in 174 cases, with two more k-points each way in rev-vdW-DF2. Lone atoms' formation energies then moved by a mean 0.01 eV (1% of their mean size) and at most 0.14 eV, in 171 cases. The Bader charges' grid wasn't tested.", "Our DFT code, a second code with its own datasets, differed on the energies between states and tops by a mean 0.02 eV (1% of their mean size) and at most 0.14 eV, in 122 cases, and in r²SCAN+rVV10 by a mean 0.02 eV (1% of their mean size) and at most 0.15 eV, in 122 cases. It didn't repeat the formation energies.", "On lattice sites, a larger slab moved those differences in rev-vdW-DF2 by a mean 0.11 eV (13% of their mean size) and at most 0.53 eV, in 18 cases, and the formation energies by a mean 0.09 eV (5% of their mean size) and at most 0.59 eV, in 20 cases.", "Between the atoms, a larger slab moved those differences in rev-vdW-DF2 by a mean 0.08 eV (4% of their mean size) and at most 0.37 eV, in 9 cases, and the formation energies by a mean 0.05 eV (4% of their mean size) and at most 0.20 eV, in 9 cases.", "With three times the starts, on the same potential, 1 of 119 states and 1 of 15 tops were new or over 0.05 eV lower."], "sites": [{"site_under_the_outermost_atoms_Å": 0.0, "sublattice": "A", "the_guest_lies": "in the site", "formation_energy_eV": {"rev-vdW-DF2": 2.22, "RPBE": 2.54, "BEEF-vdW": 2.26, "r²SCAN+rVV10": 2.36, "range": "0.32 eV, 14% of their mean size", "signs": "agree"}, "energy_over_that_at_5.6_Å_eV": {"rev-vdW-DF2": -0.71, "RPBE": -0.79, "BEEF-vdW": -0.78, "r²SCAN+rVV10": -0.72, "range": "0.08 eV, 11% of their mean size", "signs": "agree"}, "in_rev-vdW-DF2": {"move_off_the_site_Å": 0.7, "height_over_the_clean_face's_outermost_atoms_Å": -0.68, "nearest_neighbours_Å": {"Si": [1.85], "Zr": [2.35, 2.36]}, "bader_charge_e": -1.93, "largest_move_of_a_film_atom_Å": 0.19, "it_and_its_neighbours_Å": "C 0.00 0.00 -0.68; Si -0.05 -0.01 -2.53; Zr -1.88 1.36 -1.06; Zr -1.12 -2.04 -1.05"}}, {"site_under_the_outermost_atoms_Å": 0.4, "sublattice": "B", "the_guest_lies": "beside or over the vacancy, rather than in it", "formation_energy_eV": {"rev-vdW-DF2": 3.27, "RPBE": 3.45, "BEEF-vdW": 3.24, "r²SCAN+rVV10": 3.44, "range": "0.21 eV, 6% of their mean size", "signs": "agree"}, "energy_over_that_at_5.3_Å_eV": {"rev-vdW-DF2": -0.99, "RPBE": -1.18, "BEEF-vdW": -1.13, "r²SCAN+rVV10": -1.09, "range": "0.19 eV, 17% of their mean size", "signs": "agree"}, "in_rev-vdW-DF2": {"move_off_the_site_Å": 2.14, "height_over_the_clean_face's_outermost_atoms_Å": 0.07, "nearest_neighbours_Å": {"Si": [1.82], "Zr": [2.16, 2.18]}, "bader_charge_e": -1.72, "largest_move_of_a_film_atom_Å": 0.18, "it_and_its_neighbours_Å": "C 0.00 0.00 0.07; Si -1.78 -0.34 0.14; Zr 0.45 -1.73 -1.15; Zr -0.32 1.76 -1.17"}}, {"site_under_the_outermost_atoms_Å": 5.3, "sublattice": "B", "the_guest_lies": "in the site", "formation_energy_eV": {"rev-vdW-DF2": 4.27, "RPBE": 4.63, "BEEF-vdW": 4.37, "r²SCAN+rVV10": 4.53, "range": "0.36 eV, 8% of their mean size", "signs": "agree"}, "in_rev-vdW-DF2": {"move_off_the_site_Å": 0.5, "height_over_the_clean_face's_outermost_atoms_Å": -5.3, "nearest_neighbours_Å": {"Si": [2.04, 2.08], "Zr": [2.48]}, "bader_charge_e": -1.63, "largest_move_of_a_film_atom_Å": 0.25, "it_and_its_neighbours_Å": "C 0.00 0.00 -5.30; Si -1.01 1.02 -3.85; Si 0.43 1.34 -6.83; Zr 1.54 1.70 -4.38"}}, {"site_under_the_outermost_atoms_Å": 5.6, "sublattice": "A", "the_guest_lies": "in the site", "formation_energy_eV": {"rev-vdW-DF2": 2.93, "RPBE": 3.33, "BEEF-vdW": 3.03, "r²SCAN+rVV10": 3.08, "range": "0.40 eV, 13% of their mean size", "signs": "agree"}, "in_rev-vdW-DF2": {"move_off_the_site_Å": 0.35, "height_over_the_clean_face's_outermost_atoms_Å": -5.54, "nearest_neighbours_Å": {"Si": [2.04, 2.07]}, "bader_charge_e": -1.88, "largest_move_of_a_film_atom_Å": 0.26, "it_and_its_neighbours_Å": "C 0.00 0.00 -5.54; Si 1.70 0.38 -6.60; Si 0.30 0.07 -3.49"}}], "doubts": ["Some of these results are doubtful; see the notes after them."], "notes_on_the_results": {"doubts": ["The state at 0.4 Å isn't the lowest that was found. A structure with the guest over 2.4 Å from the site lies 0.46 eV lower, in rev-vdW-DF2 on the structures' mesh, and such structures weren't sought for themselves."]}, "run_times": ["rev-vdW-DF2 single points on a crystal at several volumes in VASP, 2 runs (2 to 6 atoms): 395 to 877 s each on 16 vCPUs (AMD EPYC).", "RPBE single points on a crystal at several volumes in VASP, 2 runs (2 to 6 atoms): 23 to 248 s each on 16 vCPUs (AMD EPYC, Intel Xeon).", "BEEF-vdW single points on a crystal at several volumes in VASP, 2 runs (2 to 6 atoms): 395 to 932 s each on 16 vCPUs (AMD EPYC, Intel Xeon).", "r²SCAN+rVV10 single points on a crystal at several volumes in VASP, 2 runs (2 to 6 atoms): 367 to 2,069 s each on 16 vCPUs (AMD EPYC).", "a search with the learned potential PET-MAD, 5 runs (48 atoms): 35 to 47 s each on 16 vCPUs (AMD EPYC).", "rev-vdW-DF2 relaxation of a slab in VASP, with the learned potential PET-MAD choosing the steps, 8 runs (48 atoms): 344 to 625 s each on 16 vCPUs (AMD EPYC, Intel Xeon).", "rev-vdW-DF2 single point on a slab in VASP, with Bader's charges by critic2, 6 runs (48 atoms): 379 to 643 s each on 16 vCPUs (AMD EPYC, Intel Xeon).", "RPBE, BEEF-vdW and r²SCAN+rVV10 single points on a slab in VASP, 5 runs (48 atoms): 1,363 to 3,116 s each on 16 vCPUs (AMD EPYC).", "rev-vdW-DF2 test for spin in VASP, 5 runs (48 atoms): 939 to 1,512 s each on 16 vCPUs (AMD EPYC).", "rev-vdW-DF2 relaxation of a molecule, and its single points in four functionals, in VASP, 2 runs (2 to 5 atoms): 132 to 153 s each on 16 vCPUs (AMD EPYC)."]}